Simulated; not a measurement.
{"formula": "Mg3V2O8", "space_group": "Cmce", "property": "phonon spectrum", "method": {"name": "harmonic phonons by finite displacements in r²SCAN", "program": "The DFT code for the forces and phonopy 4.13 for the interpolation, with our own scripts for the force constants and sums", "known_error": "In our tests of r²SCAN on insulators without moments, the highest optical frequency at Γ, without any longitudinal shift, was typically 1.3% from the measured one (91 crystals) and the entropy at 298 K 1.2% (62), with nine in ten within about 6 and 4%, but one soft polar mode was 30% too low."}, "notes": ["The force constants are from frozen waves at 6 distinct wavevectors, on a superlattice that is at least 12 Å across.", "The LO–TO splitting is from Born charges and ε∞ found by perturbation theory with r²SCAN.", "The optical frequencies at Γ are without the shift of the longitudinal modes.", "The sums over the modes are given whether or not the crystal survives to each temperature, and leave out anharmonicity and thermal expansion.", "An instability between the calculated wavevectors could be missed, as could a weak one to a uniform strain.", "The Debye temperature is that of a Debye spectrum with the same mean frequency, and can lie far from the usual one, which rests on the sound waves.", "The dispersion's lines are in the reciprocal axes of the conventional cell, and run from Γ up to the wave that doubles the primitive cell. A point with * is interpolated, which is least sure for the lowest branches, and can make a real mode imaginary. At ζ = 0 the longitudinal modes have their shift for that direction.", "Wavevectors q are in the reciprocal axes of the conventional cell. After ≡ comes the shortest equivalent one.", "The remaining notes are on the crystal's structure and ground state.", "In our tests on thirteen oxides of pentavalent V, the gap in r²SCAN was from 13% narrower than the measured one to 30% wider, and more often wider."], "values": {"has_imaginary_modes": false, "highest_frequency_cm-1": 959, "optical_frequencies_at_gamma_cm-1": [144, 153, 164, 167, 177, 181, 183, 197, 206, 209, 213, 214, 217, 217, 228, 237, 250, 256, 265, 280, 280, 281, 292, 292, 300, 302, 314, 317, 321, 332, 335, 337, 338, 344, 352, 352, 360, 367, 369, 372, 375, 384, 393, 402, 406, 424, 430, 430, 431, 435, 459, 459, 465, 472, 476, 484, 487, 489, 501, 698, 698, 708, 746, 819, 834, 836, 839, 846, 853, 868, 872, 874, 883, 889, 926], "highest_longitudinal_frequency_at_gamma_cm-1": 959, "frequencies_at_zone_boundary_cm-1": {"q = (0, 0, 1/2)": [84, 84, 94, 94, 145, 145, 163, 163, 178, 178, 188, 188, 205, 205, 218, 218, 229, 229, 247, 247, 258, 258, 288, 288, 293, 293, 301, 301, 310, 310, 317, 317, 335, 335, 341, 341, 351, 351, 360, 360, 374, 374, 379, 379, 388, 388, 407, 407, 424, 424, 444, 444, 447, 447, 464, 464, 472, 472, 491, 491, 494, 494, 707, 707, 755, 755, 826, 826, 846, 846, 852, 852, 862, 862, 886, 886, 941, 941], "q = (1, 0, 0) ≡ (0, 1, 0)": [100, 110, 123, 153, 155, 156, 162, 163, 177, 184, 189, 193, 199, 201, 204, 227, 228, 237, 237, 239, 240, 277, 283, 284, 286, 287, 289, 289, 296, 302, 304, 323, 323, 333, 337, 340, 346, 366, 368, 369, 370, 372, 380, 399, 399, 401, 405, 409, 429, 430, 445, 451, 456, 460, 467, 470, 475, 479, 496, 499, 501, 509, 684, 686, 702, 763, 808, 820, 837, 843, 851, 861, 867, 875, 886, 899, 916, 955], "q = (1, 0, 1/2) ≡ (0, 1, 1/2)": [124, 124, 131, 131, 143, 143, 152, 152, 181, 181, 182, 182, 217, 217, 229, 229, 234, 234, 237, 237, 265, 265, 276, 276, 278, 278, 298, 298, 300, 300, 311, 311, 312, 312, 338, 338, 358, 358, 358, 358, 379, 379, 388, 388, 394, 394, 409, 409, 437, 437, 440, 440, 446, 446, 469, 469, 493, 493, 498, 498, 527, 527, 690, 690, 725, 725, 814, 814, 824, 824, 859, 859, 869, 869, 890, 890, 943, 943], "q = (1/2, 1/2, 0)": [131, 131, 135, 135, 157, 157, 173, 173, 187, 187, 197, 197, 202, 202, 222, 222, 232, 232, 249, 249, 255, 255, 268, 268, 292, 292, 305, 305, 309, 309, 325, 325, 340, 340, 342, 342, 363, 363, 364, 364, 371, 371, 384, 384, 391, 391, 403, 403, 410, 410, 433, 433, 438, 438, 457, 457, 478, 478, 495, 495, 495, 495, 695, 695, 714, 714, 815, 815, 854, 854, 868, 868, 876, 876, 891, 891, 936, 936], "q = (1/2, 1/2, 1/2)": [135, 135, 144, 144, 153, 153, 157, 157, 183, 183, 196, 196, 211, 211, 217, 217, 239, 239, 240, 240, 260, 260, 279, 279, 291, 291, 307, 307, 317, 317, 327, 327, 328, 328, 342, 342, 353, 353, 363, 363, 366, 366, 377, 377, 389, 389, 395, 395, 424, 424, 426, 426, 442, 442, 460, 460, 482, 482, 486, 486, 517, 517, 702, 702, 702, 702, 833, 833, 837, 837, 868, 868, 878, 878, 889, 889, 935, 935]}, "dispersion_cm-1": {"(ζ, 0, 0)": {"ζ = 0": [0, 0, 0, 144, 153, 164, 167, 177, 182, 183, 197, 206, 209, 213, 214, 217, 217, 228, 237, 256, 260, 265, 280, 280, 281, 292, 292, 300, 302, 317, 321, 332, 335, 336, 337, 338, 344, 352, 361, 367, 369, 372, 375, 375, 384, 402, 406, 418, 424, 430, 430, 431, 435, 459, 459, 472, 476, 484, 487, 489, 501, 507, 698, 698, 708, 746, 819, 834, 836, 846, 853, 868, 872, 874, 883, 889, 926, 959], "ζ = 1/2*": [116, 130, 141, 143, 154, 160, 160, 172, 182, 183, 194, 196, 208, 215, 215, 234, 235, 239, 239, 251, 257, 262, 262, 269, 288, 294, 302, 305, 307, 315, 317, 318, 336, 343, 344, 350, 353, 361, 368, 368, 373, 377, 380, 385, 388, 389, 402, 402, 409, 415, 428, 430, 439, 440, 453, 467, 474, 480, 488, 489, 502, 508, 697, 700, 700, 715, 804, 830, 841, 866, 868, 873, 873, 878, 879, 897, 929, 943], "ζ = 1": [100, 110, 123, 153, 155, 156, 162, 163, 177, 184, 189, 193, 199, 201, 204, 227, 228, 237, 237, 239, 240, 277, 283, 284, 286, 287, 289, 289, 296, 302, 304, 323, 323, 333, 337, 340, 346, 366, 368, 369, 370, 372, 380, 399, 399, 401, 405, 409, 429, 430, 445, 451, 456, 460, 467, 470, 475, 479, 496, 499, 501, 509, 684, 686, 702, 763, 808, 820, 837, 843, 851, 861, 867, 875, 886, 899, 916, 955]}, "(0, ζ, 0)": {"ζ = 0": [0, 0, 0, 144, 153, 164, 167, 177, 181, 183, 197, 206, 209, 213, 214, 217, 217, 228, 237, 250, 256, 265, 280, 280, 281, 292, 300, 301, 302, 314, 317, 321, 335, 335, 337, 344, 348, 352, 352, 361, 367, 369, 375, 384, 393, 402, 406, 424, 430, 430, 431, 433, 459, 459, 465, 470, 472, 476, 484, 487, 489, 501, 698, 698, 746, 787, 819, 834, 836, 839, 846, 853, 872, 874, 883, 889, 908, 957], "ζ = 1/2*": [60, 63, 111, 147, 158, 166, 166, 167, 181, 186, 189, 205, 205, 207, 210, 214, 221, 223, 238, 241, 243, 266, 277, 283, 286, 290, 292, 294, 306, 316, 316, 318, 327, 334, 335, 346, 347, 356, 362, 366, 368, 368, 373, 397, 403, 404, 408, 420, 430, 431, 434, 446, 453, 458, 461, 464, 470, 481, 492, 492, 496, 505, 691, 692, 727, 775, 812, 826, 836, 840, 846, 861, 868, 875, 884, 895, 912, 956], "ζ = 1": [100, 110, 123, 153, 155, 156, 162, 163, 177, 184, 189, 193, 199, 201, 204, 227, 228, 237, 237, 239, 240, 277, 283, 284, 286, 287, 289, 289, 296, 302, 304, 323, 323, 333, 337, 340, 346, 366, 368, 369, 370, 372, 380, 399, 399, 401, 405, 409, 429, 430, 445, 451, 456, 460, 467, 470, 475, 479, 496, 499, 501, 509, 684, 686, 702, 763, 808, 820, 837, 843, 851, 861, 867, 875, 886, 899, 916, 955]}, "(0, 0, ζ)": {"ζ = 0": [0, 0, 0, 144, 153, 164, 167, 178, 181, 183, 197, 206, 209, 213, 214, 217, 217, 228, 237, 250, 256, 273, 280, 280, 281, 292, 292, 302, 306, 314, 317, 321, 332, 335, 337, 338, 345, 352, 352, 361, 367, 372, 375, 384, 389, 393, 406, 424, 429, 430, 431, 435, 459, 459, 459, 465, 472, 476, 484, 487, 495, 501, 698, 708, 746, 764, 819, 834, 836, 839, 853, 859, 868, 872, 883, 889, 926, 950], "ζ = 1/4*": [43, 48, 76, 122, 134, 163, 164, 178, 185, 188, 189, 197, 198, 206, 210, 219, 227, 234, 245, 256, 256, 258, 281, 281, 289, 295, 297, 302, 304, 309, 314, 328, 331, 336, 338, 345, 349, 352, 356, 360, 362, 369, 382, 385, 387, 392, 408, 417, 422, 427, 435, 440, 454, 455, 461, 466, 470, 478, 488, 488, 492, 499, 702, 708, 749, 761, 821, 831, 840, 842, 851, 859, 865, 867, 884, 887, 931, 948], "ζ = 1/2": [84, 84, 94, 94, 145, 145, 163, 163, 178, 178, 188, 188, 205, 205, 218, 218, 229, 229, 247, 247, 258, 258, 288, 288, 293, 293, 301, 301, 310, 310, 317, 317, 335, 335, 341, 341, 351, 351, 360, 360, 374, 374, 379, 379, 388, 388, 407, 407, 424, 424, 444, 444, 447, 447, 464, 464, 472, 472, 491, 491, 494, 494, 707, 707, 755, 755, 826, 826, 846, 846, 852, 852, 862, 862, 886, 886, 941, 941]}}, "density_of_states": {"bin_width_cm-1": 50, "percent_of_modes": [0, 1, 4, 10, 11, 8, 12, 13, 9, 9, 2, 0, 0, 2, 3, 0, 5, 8, 2, 0]}, "mean_frequency_cm-1": 421, "mean_frequency_by_element_cm-1": {"Mg": 314, "V": 420, "O": 461}, "debye_temperature_of_the_mean_frequency_K": 808, "widest_gap_cm-1": 152, "branch_groups": [{"branches": 62, "range_cm-1": [0, 531], "kinetic_energy_percent": {"O": 58, "Mg": 29, "V": 13}}, {"branches": 4, "range_cm-1": [683, 787], "kinetic_energy_percent": {"O": 69, "V": 29}}, {"branches": 12, "range_cm-1": [804, 959], "kinetic_energy_percent": {"O": 76, "V": 23}}], "zero_point_energy_meV_per_atom": 78.3, "vibrational_free_energy_meV_per_atom": {"50 K": 78, "100 K": 78, "200 K": 72, "298 K": 59, "600 K": -14, "1000 K": -164}, "vibrational_entropy_J_per_K_mol_atoms": {"50 K": 0.4, "100 K": 2.6, "200 K": 9.2, "298 K": 15.5, "600 K": 29.8, "1000 K": 41.7}, "isochoric_heat_capacity_J_per_K_mol_atoms": {"50 K": 1.3, "100 K": 5.8, "200 K": 13.6, "298 K": 17.8, "600 K": 22.5, "1000 K": 24.0}, "isochoric_specific_heat_at_298_K_J_per_g_K": 0.763, "mean_on_site_force_constant_N_per_m": {"Mg": 160, "V": 784, "O": 254}, "rms_displacement_along_one_axis_at_298_K_Å": {"Mg": 0.076, "V": 0.061, "O": 0.078}, "rms_displacement_along_one_axis_at_0_K_Å": {"Mg": 0.051, "V": 0.036, "O": 0.055}, "rms_displacement_by_axis_at_298_K_Å": {"Mg": {"a": 0.071, "b": 0.081, "c": 0.075}, "V": {"a": 0.064, "b": 0.058, "c": 0.06}, "O": {"a": 0.078, "b": 0.079, "c": 0.078}}}, "structure": {"cell": {"a": 6.032, "b": 11.436, "c": 8.292}, "sites": [["Mg", "4a", 0, 0, 0], ["Mg", "8e", 0.25, 0.1357, 0.25], ["V", "8f", 0, 0.1203, 0.6197], ["O", "8f", 0, 0.0024, 0.2458], ["O", "8f", 0, 0.2482, 0.7262], ["O", "16g", 0.2285, 0.1176, 0.501]], "relaxed_in": "r²SCAN", "starting_structure": "a calculated one from the Materials Project"}, "ground_state": {"method": "r²SCAN", "program": "dft", "energy_above_hull_meV_per_atom": 0, "magnetic_order": "none"}, "notes_on_the_results": {"notes": ["The zone's boundary is listed only where a wave doubles the cell. The softest mode there has 41% of its kinetic energy on O, 33% on V and 26% on Mg, and moves the atoms mostly along b.", "The remaining notes are on the crystal's structure and ground state.", "An estimate puts this formula's other structure higher. It rests on a stored DFT result in the DFT code's r²SCAN+rVV10, shifted by a fit to the scale of the DFT code's r²SCAN. Only the shift depends on a structure that a learned potential relaxed."]}, "run_times": {"this_property": ["r²SCAN single point (26 atoms, 48 k-points): 12 s on 4 vCPUs (AMD EPYC).", "r²SCAN single point, 104 runs: from 9 s (26 atoms, 48 k-points) to 30 s (52 atoms, 24 k-points) on 16 vCPUs (AMD EPYC), summing to 35 min.", "r²SCAN DFPT permittivity and Born charges with their ground state (26 atoms, 45 k-points, further k-points of its own for the field's response): 12 s on 16 vCPUs (AMD EPYC).", "phonopy, phonon spectrum and thermal properties from given force constants (26 atoms): 4 s on 4 vCPUs (AMD EPYC).", "phonopy, phonon density of states from given force constants (26 atoms): 4 s on 4 vCPUs (AMD EPYC).", "phonopy, phonon dispersion from given force constants (26 atoms): 2 s on 4 vCPUs (AMD EPYC).", "Together these used 9.4 vCPU-hours."]}}